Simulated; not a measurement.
{"formula": "Cu3Mg3(AsO4)4", "space_group": "P2_1/c", "property": "relaxed structure and formation energy", "method": {"name": "r²SCAN+U (U = 3 eV on Cu)", "program": "dft", "known_error": "On oxides, oxysalts and halides of mono- and divalent Cu in our tests, each left out of the fit of its elements' energies, it missed measured formation enthalpies by 0.02 eV per atom on average. Its competing phases and elements may have used any of our builds. Put on one zero, their energies agreed within 0.13 meV per atom in nine of ten, but about one magnetic run in fifty ended in another state."}, "notes": ["The hull is built from a list of measured and predicted phases of these elements, in the same method. Most of those were relaxed by a learned potential and then loosely by DFT, which in a few left the potential's cell as it was.", "The energies of the metals with a U, and of O₂, F₂ and Cl₂, each have a shift that is fitted to measured formation enthalpies.", "A label such as Cu1 counts that element's sites, in the structure's order.", "Our list of phases has no other structure of this formula, so none was compared.", "The relaxed crystal is itself among the listed phases, one from the Materials Project.", "In our tests on ten oxides and oxychlorides of divalent Cu, the gap in r²SCAN with a U missed measured ones by 0.4 eV on average, and was from 1.0 too narrow to 0.4 too wide.", "r²SCAN+U can choose the wrong magnetic order, or give one to a crystal that really has none."], "caution": "Some of these results are doubtful; see the notes after them.", "structure": {"cell": {"a": 8.534, "b": 5.066, "c": 15.577, "beta": 112.08}, "sites": [["Cu", "2a", 0, 0, 0], ["Cu", "4e", 0.2981, 0.0019, 0.6232], ["Mg", "2d", 0.5, 0, 0.5], ["Mg", "4e", 0.1861, 0.5449, 0.7098], ["As", "4e", 0.0849, 0.4981, 0.8988], ["As", "4e", 0.4637, 0.5121, 0.3504], ["O", "4e", -0.0016, 0.1959, 0.1054], ["O", "4e", 0.0696, 0.7091, 0.0893], ["O", "4e", 0.1027, 0.0898, 0.3015], ["O", "4e", 0.2577, 0.0678, 0.4938], ["O", "4e", 0.3121, 0.5955, 0.2447], ["O", "4e", 0.346, 0.108, 0.1533], ["O", "4e", 0.4073, 0.6804, 0.4247], ["O", "4e", 0.4773, 0.1831, 0.3694]], "relaxed_in": "r²SCAN+U (U = 3 eV on Cu)", "before_relaxation": {"source": "a calculated one from the Materials Project", "space_group": "P2_1/c", "cell": {"a": 8.724, "b": 5.086, "c": 15.743, "beta": 113.28}, "sites": [["Cu", "2a", 0, 0, 0], ["Cu", "4e", 0.2918, 0.0102, 0.6214], ["Mg", "2d", 0.5, 0, 0.5], ["Mg", "4e", 0.2046, 0.5254, 0.7228], ["As", "4e", 0.0785, 0.5036, 0.8993], ["As", "4e", 0.4585, 0.504, 0.3485], ["O", "4e", 0.0006, 0.1791, 0.1082], ["O", "4e", 0.0732, 0.6948, 0.0812], ["O", "4e", 0.087, 0.0969, 0.3004], ["O", "4e", 0.2608, 0.061, 0.4937], ["O", "4e", 0.3038, 0.5961, 0.2414], ["O", "4e", 0.3506, 0.0992, 0.1537], ["O", "4e", 0.4075, 0.6759, 0.4247], ["O", "4e", 0.4565, 0.167, 0.3613]]}}, "values": {"formation_energy_eV_per_atom": -1.74, "energy_above_hull_meV_per_atom": 11, "band_gap_eV": 2.03, "gap_is_direct": false, "least_direct_gap_eV": 2.14, "density_g_per_cm3": 4.36, "volume_Å3_per_atom": 12.0, "magnetic_order": "ferrimagnetic", "kind_of_order_is_decided_in_this_method": false, "net_moment_μB_per_formula_unit": 1.0, "dimensions_of_bonding": 3, "is_polar": false, "nearest_neighbours_Å": {"As–O": 1.64, "Cu–O": 1.92, "Mg–O": 1.94}, "neighbours": {"Cu1": "4 O (2 at 1.92 and 2 at 1.96 Å) [CuO₄ square, angles 83 to 97°]", "Cu2": "5 O at 1.92 to 2.11 Å [CuO₅ trigonal bipyramid]", "Mg1": "6 O (2 at 1.98, 2 at 2.06 and 2 at 2.18 Å) [MgO₆ octahedron, angles 81 to 99°]", "Mg2": "5 O at 1.94 to 2.18 Å", "As1 and As2": "4 O at 1.64 to 1.75 Å [AsO₄ tetrahedron, angles 103 to 115°]", "O1, O4, O5, O6 and O8": "1 As at 1.68 to 1.72 Å, 1 Cu at 1.92 to 2.10 Å and 1 Mg at 2.03 to 2.18 Å", "O2": "1 As at 1.75 Å, 2 Cu at 1.96 and 2.11 Å and 1 Mg at 2.16 Å", "O3 and O7": "1 As at 1.64 to 1.65 Å and 1 Mg at 1.94 to 1.98 Å"}, "shortest_distances_of_other_pairs_Å": {"Cu–Mg": 3.01, "Cu–Cu": 3.59}, "lowest_mixture_of_other_formulas": [{"formula": "Cu3(AsO4)2", "space_group": "P2_1/c", "share_of_atoms": 0.5, "formation_energy_eV_per_atom": -1.177, "structure_is_from": "the Materials Project"}, {"formula": "Mg3(AsO4)2", "space_group": "I-4", "share_of_atoms": 0.5, "formation_energy_eV_per_atom": -2.324, "structure_is_from": "the Materials Project"}], "energy_above_that_mixture_meV_per_atom": 11}, "notes_on_the_results": {"notes": ["DFT reaches this structure both by itself and after a learned potential has taken the relaxation's first steps. No distortion of lower symmetry was looked for, except any that an order of spins or orbitals brings, so the crystal may be unstable against one.", "Through its 4 O, Cu1 shares edges with 2 Mg, and corners with 2 Cu (Cu–O–Cu 124°) and 4 As. Through its 5 O, Cu2 shares edges with 2 Mg, and corners with 1 Cu (Cu–O–Cu 124°), 1 Mg and 5 As. Through its 6 O, Mg1 shares edges with 2 Cu, and corners with 6 As. Through its 5 O, Mg2 shares edges with 2 Cu, and corners with 1 Cu and 5 As. Through its 4 O, As1 shares corners with 4 Cu and 4 Mg. Through its 4 O, As2 shares corners with 3 Cu and 4 Mg.", "The formation energy is relative to Cu's fitted energy, hcp Mg, black As (not its usual form) and O₂'s fitted energy.", "The magnetic order is undecided, since the lowest states are too close to rank with confidence.", "The gap depends on the order: in r²SCAN+U and on the same k-points, another state, with opposed spins and no net moment, has a gap that is 0.18 eV wider.", "Occupations of the d shells' natural orbitals, out of 1 for each spin, with U = 3 eV on Cu: Cu1, majority 1.00 × 3, 0.99, 0.98 and minority 1.00 × 3, 0.98, 0.33; Cu2, majority 1.00 × 3, 0.99 × 2 and minority 1.00 × 3, 0.99, 0.29.", "The electrons with a U may settle in several states, and this is the lowest that a search found in this cell.", "The band gap is indirect, from the zone-boundary point k = (0.5, 0, 0) to the zone-boundary point k = (0, 0.5, 0.5). Both edges of the gap belong to the majority spin. The least direct gap within one spin lies at a point near k = (0.47, 0.4, −0.01). Here k is in the reciprocal axes of the conventional cell."]}, "run_times": {"relaxation_and_ground_state": ["The learned potential PET-MAD, first guess at the structure, which DFT may not use (52 atoms): 22 s on 4 vCPUs (AMD EPYC).", "r²SCAN+U single point, 35 runs: from 14 s (52 atoms, 8 k-points, spin-polarised, light settings) to 3.3 min (104 atoms, 36 k-points, spin-polarised) on 16 vCPUs, summing to 28 min.", "r²SCAN+U search for the lowest filling of the orbitals, 3 runs (52 atoms, 6 k-points, spin-polarised, light settings): 1.7 to 10 min each on 4 vCPUs (Intel Xeon), summing to 22 min.", "r²SCAN+U relaxation, 2 runs (52 atoms, spin-polarised, 7 steps): 71 s (12 k-points) and 74 s (18 k-points) on 16 vCPUs (Intel Xeon).", "r²SCAN+U single point with band energies, 3 runs (52 atoms, 72 k-points, spin-polarised): from 1.8 min (bands at 15 k-points) to 2.6 min (bands at 44 k-points) on 16 vCPUs (Intel Xeon), summing to 6.3 min.", "Together these used 11 vCPU-hours."]}}